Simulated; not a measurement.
{"formula": "C10H9Cl2N3Zn", "space_group": "P-1", "property": "relaxed structure and formation energy", "method": {"name": "r²SCAN+rVV10", "program": "dft", "known_error": "On molecular and organic crystals with hydrogen in our tests, none with a Hubbard U, it put 14 formation energies 0.1 eV per atom below their measured enthalpies, and made volumes 5% too small, on average. Its competing phases and elements may have used any of our builds. Put on one zero, their energies agreed within 0.13 meV per atom in nine of ten, but about one magnetic run in fifty ended in another state."}, "notes": ["The hull is built from a list of measured and predicted phases of these elements, in the same method. Most of those were relaxed by a learned potential and then loosely by DFT, which in a few left the potential's cell as it was.", "The formation energy leaves out zero-point energy, which matters with so much hydrogen, and in our tests those of compounds rich in N–H bonds lay 0.06 to 0.19 eV per atom below their measured enthalpies.", "The cohesive energy is relative to free atoms, and not to free molecules.", "An organic compound can lie far above the hull and still keep, since its bonds change only over high barriers.", "The groups are judged by their atoms' distances, and leave out bonds to metals.", "A label such as C1 counts that element's sites, in the structure's order.", "The formation energy is relative to hcp Zn, graphite, N₂ molecules, H₂ molecules and Cl₂ molecules.", "Our list of phases has no other structure of this formula, so none was compared.", "In a crystal of molecules, the gap in r²SCAN+rVV10 was typically 35 to 45% narrower than by G₀W₀ in our tests."], "structure": {"cell": {"a": 7.22, "b": 8.484, "c": 9.268, "alpha": 75.61, "beta": 89.97, "gamma": 83.91}, "sites": [["Zn", "2i", 0.2407, 0.3099, 0.3442], ["C", "2i", 0.1468, 0.1626, 0.8037], ["C", "2i", 0.1534, 0.1803, 0.6523], ["C", "2i", 0.1966, 0.2902, 0.8608], ["C", "2i", 0.2459, 0.4302, 0.7648], ["C", "2i", 0.2443, 0.4418, 0.6111], ["C", "2i", 0.2683, 0.6165, 0.1258], ["C", "2i", 0.2927, 0.6454, 0.3668], ["C", "2i", 0.3089, 0.7734, 0.0644], ["C", "2i", 0.333, 0.8077, 0.3125], ["C", "2i", 0.3424, 0.8705, 0.1612], ["N", "2i", 0.2022, 0.3167, 0.5567], ["N", "2i", 0.2618, 0.5514, 0.274], ["N", "2i", 0.288, 0.5865, 0.5191], ["H", "2i", 0.1026, 0.0519, 0.8742], ["H", "2i", 0.119, 0.0837, 0.6027], ["H", "2i", 0.1935, 0.2794, 0.98], ["H", "2i", 0.2829, 0.5335, 0.8033], ["H", "2i", 0.2386, 0.5358, 0.0566], ["H", "2i", 0.3203, 0.6694, 0.5761], ["H", "2i", 0.3153, 0.8168, 0.9447], ["H", "2i", 0.3578, 0.8807, 0.3899], ["H", "2i", 0.3749, 0.9954, 0.1198], ["Cl", "2i", 0.0167, 0.2113, 0.2447], ["Cl", "2i", 0.4802, 0.8196, 0.6875]], "relaxed_in": "r²SCAN+rVV10", "before_relaxation": {"source": "a measured one from the Crystallography Open Database", "space_group": "P-1", "cell": {"a": 7.346, "b": 8.588, "c": 9.414, "alpha": 74.89, "beta": 89.9, "gamma": 85.24}, "sites": [["Zn", "2i", 0.2491, 0.3091, 0.3409], ["C", "2i", 0.14, 0.159, 0.7957], ["C", "2i", 0.1553, 0.1766, 0.6469], ["C", "2i", 0.1816, 0.2876, 0.852], ["C", "2i", 0.2333, 0.428, 0.7576], ["C", "2i", 0.2416, 0.4389, 0.6061], ["C", "2i", 0.2811, 0.6184, 0.1252], ["C", "2i", 0.2977, 0.6439, 0.3641], ["C", "2i", 0.3189, 0.7759, 0.0651], ["C", "2i", 0.3367, 0.8068, 0.3108], ["C", "2i", 0.3481, 0.8716, 0.1615], ["N", "2i", 0.2063, 0.314, 0.5518], ["N", "2i", 0.2716, 0.5508, 0.2724], ["N", "2i", 0.2891, 0.584, 0.5152], ["H", "2i", 0.099, 0.0608, 0.8563], ["H", "2i", 0.131, 0.0936, 0.605], ["H", "2i", 0.177, 0.2807, 0.9519], ["H", "2i", 0.261, 0.518, 0.7897], ["H", "2i", 0.261, 0.5496, 0.0657], ["H", "2i", 0.318, 0.647, 0.5622], ["H", "2i", 0.328, 0.8151, 0.962], ["H", "2i", 0.353, 0.8666, 0.3791], ["H", "2i", 0.374, 0.9804, 0.1256], ["Cl", "2i", 0.0242, 0.2156, 0.2409], ["Cl", "2i", 0.4765, 0.8155, 0.687]]}}, "values": {"formation_energy_eV_per_atom": -0.213, "energy_above_hull_meV_per_atom": 186, "cohesive_energy_eV_per_atom": 4.89, "band_gap_eV": 3.16, "gap_is_direct": false, "least_direct_gap_eV": 3.21, "density_g_per_cm3": 1.87, "volume_Å3_per_atom": 10.93, "magnetic_order": "none", "covalent_groups_of_non_metals_per_formula_unit": {"C10H9N3": 1}, "dimensions_of_bonding": 0, "is_polar": false, "nearest_neighbours_Å": {"N–H": 1.02, "C–H": 1.08, "C–N": 1.34, "Zn–N": 2.0, "Zn–Cl": 2.2, "H–Cl": 2.23}, "neighbours": {"Zn": "2 N at 2.00 and 2.01 Å and 2 Cl at 2.20 and 2.25 Å [ZnN₂Cl₂ tetrahedron, angles 94 to 118°]", "C1, C3, C4, C8, C9 and C10": "1 H at 1.08 to 1.09 Å and 2 C at 1.37 to 1.41 Å (C–C–C 118 to 120°)", "C2 and C6": "1 H at 1.08 Å, 1 N at 1.35 Å and 1 C at 1.37 Å (N–C–C 123°)", "C5 and C7": "2 N at 1.34 to 1.38 Å and 1 C at 1.40 to 1.41 Å", "N1 and N2": "2 C at 1.34 to 1.35 Å (119° apart) and 1 Zn at 2.00 to 2.01 Å", "N3": "1 H at 1.02 Å and 2 C at 1.38 Å (C–N–C 134°)", "H1, H2, H3, H4, H5, H7, H8 and H9": "1 C at 1.08 to 1.09 Å", "H6": "1 N at 1.02 Å, facing 1 Cl at 2.23 Å (N–H···Cl 162°)", "Cl1": "1 Zn at 2.20 Å", "Cl2": "1 H at 2.23 Å (bonded to another atom) and 1 Zn at 2.25 Å"}, "lowest_mixture_of_other_formulas": [{"formula": "C", "share_of_atoms": 0.4}, {"formula": "Zn(NH3)2Cl2", "space_group": "Ima2", "share_of_atoms": 0.22, "formation_energy_eV_per_atom": -0.771, "structure_is_by_analogy": true}, {"formula": "Zn2(NH3)2(NH2)3Cl", "space_group": "P2_12_12", "share_of_atoms": 0.2, "formation_energy_eV_per_atom": -0.512, "structure_is_from": "OQMD"}, {"formula": "NH4Cl", "space_group": "P-43m", "share_of_atoms": 0.18, "formation_energy_eV_per_atom": -0.706, "structure_is_from": "the Materials Project"}], "energy_above_that_mixture_meV_per_atom": 186}, "measured": ["Measured at 110 K: a = 7.346 Å, b = 8.588 Å, c = 9.414 Å, α = 74.89°, β = 89.90° and γ = 85.24° (Lutz et al., Acta Crystallographica E, 2005; COD 2206639). The relaxed volume is 4.3% smaller. In the measured cell, the relaxed fractional coordinates put every atom but H within 0.15 Å of its measured place, and every H within 0.29 Å. A measured place of H is often rough, above all where it was found with X-rays, which hardly see H and put it too near the atom that it is bonded to."], "notes_on_the_results": {"notes": ["DFT reaches this structure both by itself and after a learned potential has taken the relaxation's first steps. No distortion of lower symmetry was looked for, except any that an order of spins or orbitals brings, so the crystal may be unstable against one.", "The strongest bonds, judged by their lengths, form separate ZnC₁₀N₃H₉Cl₂ groups, and the shortest contact between those is H–Cl at 2.23 Å. Between atoms other than H it is N–Cl at 3.22 Å.", "No moments survive from a start with parallel spins.", "The band gap is indirect, from the zone-boundary point k = (0.5, 0.5, 0) to Γ. The least direct gap lies at a point near k = (0.42, 0.4, 0.24). Here k is in the reciprocal axes of the conventional cell."]}, "run_times": {"relaxation_and_ground_state": ["The learned potential PET-MAD, first guess at the structure, which DFT may not use (50 atoms): 36 s on 4 vCPUs (AMD EPYC).", "r²SCAN+rVV10 single point, 2 runs (50 atoms, 18 k-points, spin-polarised): 9 s each on 16 vCPUs (AMD EPYC).", "r²SCAN+rVV10 relaxation, 4 runs (50 atoms): from 14 s (24 k-points, 2 steps) to 24 s (18 k-points, 13 steps) on 16 vCPUs (AMD EPYC), summing to 77 s.", "r²SCAN+rVV10 single point with band energies, 3 runs (50 atoms, 24 k-points): from 11 s (bands at 15 k-points) to 25 s (bands at 79 k-points) on 16 vCPUs (AMD EPYC), summing to 50 s.", "Together these used 41 vCPU-minutes."]}}